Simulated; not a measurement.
{"material": "a (101) superlattice of rutile TiO₂ and SiO₂, with 1 and 1 planes of cations in turn, stress-free", "wanted": "its permittivity, soft modes and gap, as a capacitor's dielectric", "series": ["a (101) superlattice of rutile TiO₂ and another oxide, with 1 and 1 planes of cations in turn, stress-free: that oxide changes", "a (hkl) superlattice of rutile TiO₂ and SiO₂, with 1 and 1 planes of cations in turn, stress-free: the layers' plane changes", "a (101) superlattice of rutile TiO₂ and SiO₂, stress-free: the number of planes of each changes"], "method": "Plane-wave PAW DFT in VASP 6.6.1 (a patched build, r10), at 0 K and without spin, in a neutral periodic cell, Ti₄Si₄O₁₆. It has a cutoff of 600 eV, mostly the GW potentials, a correction for Pulay stress, and 12 k-points, moved a quarter of a step off Γ. The learned potential PET-MAD searched for distortions from 34 shaken starts, and PBEsol relaxed its lowest minimum. Each functional relaxed the atoms and the lattice itself, and went on downhill wherever a vibration at Γ was unstable, alone or with a strain, whose stiffness was taken from the learned potential. So only distortions with this cell's period were tried. Force constants are by central differences: along all 69 directions in PBEsol, and along the soft and polar ones (8 in r²SCAN+rVV10 and 8 in the LDA) in the others, with PBEsol's between the rest. Optical permittivities and Born charges are by perturbation theory, which VASP doesn't have for meta-GGAs. So each permittivity that is labelled r²SCAN+rVV10 has that functional's structure and forces, but PBEsol's optical part and Born charges on that structure. For fields of 1 MV/cm, the atoms are relaxed at fixed strain under the field's forces on their zero-field Born charges, with the symmetry that the field leaves. Gaps are on a finer mesh through Γ. A hybrid's is for the r²SCAN+rVV10 structure, as PBEsol's gap there plus the hybrid's change from it on a coarse mesh. The dielectric-dependent hybrid is PBE0 with its share of exact exchange set to 1 over PBEsol's mean optical permittivity there.", "definitions": "Permittivities are relative and at fixed strain, for one domain with classical ions at 0 K, and have no part from moving walls, hopping defects or carriers. a, b and c are the conventional axes of the ideal rutile structure, as this cell deforms them. Where it shears them, values along a, b and c are along the three perpendicular directions that lie nearest to them. A mean is a third of the trace. A numerical range is for every force constant being 0.1 eV/Å² stiffer or softer, and a permittivity is given as over a value where a direction that carries a dipole is too flat to resolve. The permittivity between two fields is the change in electric displacement over the change in field, each applied to the relaxed cell. An axis's soft mode is the lowest transverse vibration that gives at least a tenth of the ions' permittivity along it, or else the one that gives most. Where several give about a tenth, a slight change in the forces can change which that is. A negative frequency is an imaginary one. A polar distortion is one that allows a polarisation which the ions on their ideal sites wouldn't, and may be only a dopant's off-centring. Shifts are from the nearest ideal sites, less the anions' mean shift. Their polarisation has no part from the electrons, and includes that of the atoms that move around a dopant or vacancy, which isn't ferroelectricity. Space groups hold within 0.012 Å, and coordinations are Hoppe's effective ones. A cell's framework is the bonds of the cations on Ti's sites, up to 1.3 times each one's mean length. The cell counts as its phase while it keeps most of the ideal framework's bonds, gains few others, and keeps roughly its shape, so it may be tilted, distorted, or rebuilt around a dopant.", "known_errors": ["Against measurements, where the first method is judged by marks that were set beforehand. In these checks alone, a cell with any polar distortion counts as having a 1/ε of 0, since none of the measured crystals is ferroelectric.", "1/ε of rutile, anatase, SnO₂ and GeO₂ at room temperature, in r²SCAN+rVV10, PBEsol and the LDA: 7 values are off by a mean 27%, 31% and 21%, or with signs −23%, −31% and −19% (mark 20%). That misses.", "1/ε of rutile, titanates and BaZrO₃ under 50 K, in r²SCAN+rVV10, PBEsol and the LDA: 6 values are off by a mean 32%, 49% and 31%, or with signs −27%, −49% and −2.7% (mark 20%). That misses.", "1/ε between undoped oxides or their axes, in r²SCAN+rVV10, PBEsol and the LDA: 20 changes are off by 23%, 24% and 26% of their mean size (mark 50%); the sign is right in 20, 20 and 20 of 20 (mark 80%). That passes. Scored again afterwards, with each polar cell's own permittivity: 20 changes are off by 24%, 26% and 26% of their mean size; the sign is right in 20, 19 and 20 of 20.", "SrTiO₃'s permittivity between ±1 MV/cm at room temperature, from a fit that is probably extrapolated, and which of two directions in rutile a field lowers more, in r²SCAN+rVV10, PBEsol and the LDA: 1 value is off by 39%, 54% and 17%, or with signs 39%, 54% and 17% (mark 30%); the sign is right in 1, 1 and 1 of 1 (mark 100%). That misses.", "Undoped oxides' soft modes at room temperature, in r²SCAN+rVV10, PBEsol and the LDA: 11 values are off by a mean 17%, 27% and 15%, or with signs −14%, −27% and −9% (mark 15%). That misses.", "Undoped oxides' lattice constants at room temperature, in r²SCAN+rVV10, PBEsol and the LDA: 12 values are off by a mean 0.2%, 0.3% and 1.2%, or with signs −0.2%, −0.3% and −1.2% (mark 0.5%). That passes.", "Undoped oxides' optical permittivity, which for the first method is PBEsol's on its structure, in r²SCAN+rVV10, PBEsol and the LDA: 7 values are off by a mean 15%, 16% and 15%, or with signs 15%, 16% and 15% (mark 10%). That misses.", "Undoped oxides' gaps, mostly optical ones, in HSE06, the dielectric-dependent hybrid, r²SCAN+rVV10, PBEsol and the LDA: 18 values are off by a mean 8%, 6%, 29%, 42% and 40%, or with signs −2.6%, 3.0%, −29%, −42% and −40% (mark 10%); 11 changes are off by 38%, 20%, 38%, 48% and 43% of their mean size (mark 50%); the sign is right in 10, 11, 10, 9 and 10 of 11 (mark 80%). That passes.", "No superlattice has a check against measurements.", "Undoped rutile TiO₂ is much too soft here. Its permittivity in r²SCAN+rVV10 is about 270 along a and 440 along c, against a measured 90 and 167 at room temperature, and 115 and 251 at 4 K (Samara and Peercy). So it probably turns polar too readily with strain or dopants. In PBEsol even the stress-free crystal distorts, by its vibration at (½, ½, ¼), which the real one doesn't.", "A ferroelectric cell's permittivity is that of one frozen domain. So a dopant or strain that makes it more polar can lower it here, and yet raise it at room temperature, by bringing the Curie point nearer. No such permittivity has a check against measurements.", "A finer k-mesh moved a soft mode's force constant by up to 0.1 eV/Å² in rutile, anatase and SrTiO₃, which is about 3% of a permittivity of 100, and 30% of one of 1,000. Equivalent axes can differ by as much. Four cases were repeated whole on finer meshes, which moved their gaps by under 1%.", "In the first 63 repeats in Quantum ESPRESSO, with other potentials, PBEsol's 1/ε differed by a median 3%. Soft crystals differed more: KTaO₃'s permittivity was about 330 here and 2,500 there, and BaO's 109 and 75.", "The learned potential slightly favours polar forms. Of the first 135 cells that were searched again from another seed, two ended lower, by 1 and 4 meV per formula unit. "], "doubts": ["Some of these results are doubtful; see the notes after them."], "static_permittivity_normal_to_the_layers": {"r²SCAN+rVV10": 44.6, "PBEsol": 32.8, "LDA": 34.2}, "static_permittivity_along_a_b_c": {"r²SCAN+rVV10": [90.5, 106, 32.2], "PBEsol": [61.2, 56.8, 29.7], "LDA": [64.5, 62.9, 29.2]}, "mean_static_permittivity": {"r²SCAN+rVV10": 76.2, "PBEsol": 49.2, "LDA": 52.2}, "principal_static_permittivities": {"r²SCAN+rVV10": [31.7, 91.0, 106], "PBEsol": [28.2, 56.8, 62.7], "LDA": [28.1, 62.9, 65.5]}, "optical_permittivity_along_a_b_c": {"PBEsol on the r²SCAN+rVV10 structure": [5.57, 5.6, 6.32], "PBEsol": [5.5, 5.47, 6.27], "LDA": [5.54, 5.53, 6.26]}, "normal to the layers": {"static_permittivity's_numerical_range": {"r²SCAN+rVV10": [43.1, 46.4], "PBEsol": [32.2, 33.5], "LDA": [33.4, 35.0]}, "permittivity_between_fields_of_±1_MV_per_cm": {"r²SCAN+rVV10": 49.0, "PBEsol": 33.4, "LDA": 34.8}, "polarisation_gained_in_each_field_uC_per_cm2": {"r²SCAN+rVV10": [4.25, 4.25], "PBEsol": [2.86, 2.86], "LDA": [2.99, 2.99]}, "energy_stored_in_each_field_J_per_cm3": {"r²SCAN+rVV10": [2.22, 2.22], "PBEsol": [1.44, 1.44], "LDA": [1.5, 1.5]}}, "soft_mode_along_a_b_c_per_cm": {"r²SCAN+rVV10": [104, 85, 200], "PBEsol": [125, 117, 204], "LDA": [119, 108, 211]}, "its_share_of_the_ions'_permittivity": {"r²SCAN+rVV10": [0.83, 0.78, 0.46], "PBEsol": [0.74, 0.56, 0.38], "LDA": [0.76, 0.66, 0.4]}, "the_cell's_lowest_and_highest_optical_vibration_per_cm": {"PBEsol": [117, 885]}, "gap_eV": {"r²SCAN+rVV10": 1.99, "PBEsol": 1.67, "LDA": 1.59, "HSE06": 3.29, "dielectric-dependent hybrid": 3.26}, "dielectric-dependent_hybrid's_share_of_exact_exchange": 0.171, "space_group": {"r²SCAN+rVV10": "P2_1, with a polar distortion", "PBEsol": "P2_1, with a polar distortion", "LDA": "P2_1, with a polar distortion"}, "a_b_c_A": {"r²SCAN+rVV10": [4.317, 4.378, 2.854], "PBEsol": [4.33, 4.386, 2.861], "LDA": [4.292, 4.349, 2.846]}, "angles_deg": {"r²SCAN+rVV10": [90.0, 89.3, 90.0], "PBEsol": [90.0, 89.2, 90.0], "LDA": [90.0, 89.2, 90.0]}, "volume_per_formula_unit_A3": {"r²SCAN+rVV10": 26.97, "PBEsol": 27.17, "LDA": 26.56}, "mean_polar_shift_of_Ti_along_a_b_c_A": {"r²SCAN+rVV10": [0.0, -0.082, 0.0], "PBEsol": [0.0, -0.122, 0.0], "LDA": [0.0, -0.111, 0.0]}, "polarisation_of_the_ions'_shifts_by_formal_charges_uC_per_cm2": {"r²SCAN+rVV10": 11.2, "PBEsol": 16.3, "LDA": 14.7}, "what_explains_them_in_r²SCAN+rVV10": {"by_element": {"Ti": {"mean_bond_A": 1.939, "shortest_bond_A": 1.895, "coordination": 5.9, "largest_shift_A": 0.1, "mean_PBEsol_born_charge_along_a_b_c_e": [5.85, 5.92, 6.08]}, "Si": {"mean_bond_A": 1.789, "shortest_bond_A": 1.742, "coordination": 5.9, "largest_shift_A": 0.05, "mean_PBEsol_born_charge_along_a_b_c_e": [4.03, 4.02, 5.16]}, "O": {"largest_shift_A": 0.16, "mean_PBEsol_born_charge_along_a_b_c_e": [-2.47, -2.48, -2.81]}}, "framework's_bonds": {"ideal": 48, "lost": 0, "new": 0}, "valence_edge": {"over_the_mean_potential_at_the_oxygen_cores_eV": 123.22, "elements'_shares": {"O": 0.99}}, "conduction_edge": {"over_the_mean_potential_at_the_oxygen_cores_eV": 125.2, "elements'_shares": {"Ti": 0.86, "O": 0.1}}}, "changes": {"from": "rutile TiO₂, stress-free", "1000 over the mean static permittivity": {"r²SCAN+rVV10": 10.0, "PBEsol": 18.2, "LDA": 15.1, "methods_agree_on_the_sign": "yes"}, "the gap, in eV": {"r²SCAN+rVV10": -0.22, "PBEsol": -0.2, "LDA": -0.25, "HSE06": -0.11, "dielectric-dependent hybrid": 0.26, "methods_agree_on_the_sign": "no"}}, "r²SCAN+rVV10_structure": {"cell_A": [[0.0, 4.378, 0.0], [0.032, 0.0, 5.708], [8.635, 0.0, 0.05]], "fractional_positions": {"Ti": "0.9849 0.0042 0.0053; 0.4849 0.7458 0.2447; 0.4849 0.2458 0.7447; 0.9849 0.5042 0.5053", "Si": "0.5007 0.2481 0.2550; 0.0007 0.5019 0.9950; 0.0007 0.0019 0.4950; 0.5007 0.7481 0.7550", "O": "0.3294 0.0230 0.1512; 0.7120 0.0160 0.3469; 0.7959 0.2695 0.0983; 0.2120 0.2340 0.4031; 0.2959 0.4805 0.1517; 0.6771 0.4796 0.3495; 0.8294 0.7270 0.0988; 0.1771 0.7704 0.4005; 0.2959 0.9805 0.6517; 0.6771 0.9796 0.8495; 0.8294 0.2270 0.5988; 0.1771 0.2704 0.9005; 0.3294 0.5230 0.6512; 0.7120 0.5160 0.8469; 0.7959 0.7695 0.5983; 0.2120 0.7340 0.9031"}}, "notes_on_the_results": {"doubts": ["In r²SCAN+rVV10, PBEsol and the LDA the cell is polar, so its permittivity may be a frozen ferroelectric's, and far from that at room temperature."]}, "run_times": ["a search with the learned potential PET-MAD (24 atoms): 71 s on 16 vCPUs (AMD EPYC).", "PBEsol relaxation in VASP, 2 runs (24 atoms): 194 to 258 s each on 16 vCPUs (AMD EPYC).", "PBEsol forces on displaced atoms in VASP, 3 runs (24 atoms): 370 to 611 s each on 16 vCPUs (AMD EPYC, Intel Xeon).", "r²SCAN+rVV10 relaxation in VASP (24 atoms): 588 s on 16 vCPUs (Intel Xeon).", "PBEsol permittivity and Born charges by perturbation theory in VASP, 2 runs (24 atoms): 445 to 1,095 s each on 16 vCPUs (AMD EPYC).", "r²SCAN+rVV10 forces on displaced atoms in VASP, 3 runs (24 atoms): 481 to 1,957 s each on 16 vCPUs (AMD EPYC).", "r²SCAN+rVV10 relaxation under constant forces in VASP (24 atoms): 984 s on 16 vCPUs (AMD EPYC).", "r²SCAN+rVV10 levels on a fine mesh in VASP (24 atoms): 418 s on 16 vCPUs (AMD EPYC).", "PBEsol relaxation under constant forces in VASP (24 atoms): 198 s on 16 vCPUs (AMD EPYC).", "PBEsol levels on a fine mesh in VASP, 2 runs (24 atoms): 276 to 282 s each on 16 vCPUs (AMD EPYC).", "LDA relaxation in VASP (24 atoms): 166 s on 16 vCPUs (AMD EPYC).", "LDA forces on displaced atoms in VASP (24 atoms): 491 s on 16 vCPUs (AMD EPYC).", "LDA permittivity and Born charges by perturbation theory in VASP (24 atoms): 259 s on 16 vCPUs (Intel Xeon).", "LDA relaxation under constant forces in VASP (24 atoms): 277 s on 16 vCPUs (AMD EPYC).", "LDA levels on a fine mesh in VASP (24 atoms): 353 s on 16 vCPUs (AMD EPYC).", "HSE06 single point in VASP (24 atoms): 339 s on 32 vCPUs (Intel Xeon).", "dielectric-dependent hybrid single point in VASP (24 atoms): 350 s on 32 vCPUs (AMD EPYC)."]}